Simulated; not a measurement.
{"formula": "AgHgInF6", "space_group": "P4_2nm", "property": "relaxed structure and formation energy", "method": {"name": "r²SCAN", "program": "dft", "known_error": "On oxides and halides in our tests, it missed measured formation enthalpies by 0.07 eV per atom and volumes by 1% on average. Its competing phases and elements may have used any of our builds. Put on one zero, their energies agreed within 0.13 meV per atom in nine of ten, but about one magnetic run in fifty ended in another state."}, "notes": ["A learned potential took the relaxation's first steps, and DFT finished it. No distortion of lower symmetry was looked for, except any that an order of spins or orbitals brings, so the crystal may be unstable against one.", "The values with spin–orbit coupling rest on a further run, with no atom moved. All the others leave it out.", "The hull is built from a list of measured and predicted phases of these elements, in the same method. Most of those were relaxed by a learned potential and then loosely by DFT, which in a few left the potential's cell as it was.", "In our tests the cohesive energies of 22 transition metals missed by 0.4 eV per atom on average, and a compound carries its elements' errors in proportion.", "A label such as F1 counts that element's sites, in the structure's order.", "Our list of phases has no other structure of this formula, so none was compared.", "r²SCAN puts Cu's and Ag's filled d levels too high, so such a compound's gap is typically 1 to 2 eV too narrow, and can close."], "caution": "Some of these results are doubtful; see the notes after them.", "structure": {"cell": {"a": 5.212, "c": 10.636}, "sites": [["Ag", "2a", 0, 0, 0], ["Hg", "2a", 0, 0, 0.3319], ["In", "2a", 0, 0, 0.6655], ["F", "4c", 0.1805, 0.1805, 0.5135], ["F", "4c", 0.1936, 0.1936, 0.8092], ["F", "4c", 0.2185, 0.2185, 0.1741]], "relaxed_in": "r²SCAN", "before_relaxation": {"source": "a calculated one from the Alexandria database", "space_group": "P4_2nm", "cell": {"a": 5.297, "c": 10.827}, "sites": [["Ag", "2a", 0, 0, 0], ["Hg", "2a", 0, 0, 0.3314], ["In", "2a", 0, 0, 0.6651], ["F", "4c", 0.1806, 0.1806, 0.513], ["F", "4c", 0.193, 0.193, 0.8089], ["F", "4c", 0.219, 0.219, 0.1737]]}}, "values": {"formation_energy_eV_per_atom": -2.018, "energy_above_hull_meV_per_atom": 36, "cohesive_energy_eV_per_atom": 3.24, "band_gap_eV": 0.65, "gap_is_direct": false, "least_direct_gap_eV": 0.76, "density_g_per_cm3": 6.18, "volume_Å3_per_atom": 16.05, "magnetic_order": "none", "formation_energy_with_spin_orbit_eV_per_atom": -2.008, "band_gap_with_spin_orbit_eV": 0.59, "least_direct_gap_with_spin_orbit_eV": 0.69, "dimensions_of_bonding": 3, "is_polar": true, "nearest_neighbours_Å": {"In–F": 2.08, "Hg–F": 2.27, "Ag–F": 2.36}, "neighbours": {"Ag": "6 F (2 at 2.36, 2 at 2.45 and 2 at 2.48 Å) [AgF₆ octahedron, angles 70 to 104°]", "Hg": "6 F (2 at 2.27, 2 at 2.33 and 2 at 2.35 Å) [HgF₆ octahedron, angles 69 to 102°]", "In": "6 F (2 at 2.08 and 4 at 2.09 Å) [InF₆ octahedron, angles 79 to 98°]", "F1": "1 In at 2.09 Å, 1 Hg at 2.35 Å and 1 Ag at 2.36 Å", "F2": "1 In at 2.09 Å, 1 Hg at 2.27 Å and 1 Ag at 2.48 Å", "F3": "1 In at 2.08 Å, 1 Hg at 2.33 Å and 1 Ag at 2.45 Å"}, "shortest_distances_of_other_pairs_Å": {"Ag–Hg": 3.53, "Hg–In": 3.55, "Ag–In": 3.56}, "lowest_mixture_of_other_formulas": [{"formula": "Ag2InF5", "space_group": "Pnma", "share_of_atoms": 0.444, "formation_energy_eV_per_atom": -2.009, "structure_is_from": "Alexandria"}, {"formula": "HgF2", "space_group": "Fm-3m", "share_of_atoms": 0.333, "formation_energy_eV_per_atom": -1.614, "structure_is_from": "the Materials Project"}, {"formula": "InF3", "space_group": "R-3c", "share_of_atoms": 0.222, "formation_energy_eV_per_atom": -2.804, "structure_is_from": "the Materials Project"}], "energy_above_that_mixture_meV_per_atom": 36}, "notes_on_the_results": {"notes": ["With a gap as narrow as this crystal's, r²SCAN can put the wrong valley lowest, as it does in Ge.", "Through its 6 F, Ag shares edges with 1 Hg and 1 In, and corners with 4 Hg and 4 In. Through its 6 F, Hg shares edges with 1 Ag and 1 In, and corners with 4 Ag and 4 In. Through its 6 F, In shares edges with 1 Ag and 1 Hg, and corners with 4 Ag and 4 Hg.", "The formation energy is relative to fcc Ag, solid Hg, tetragonal In and F₂ molecules.", "No moments survive from a start with parallel spins.", "The band gap is indirect, from R to Γ. The least direct gap lies at Γ."]}, "run_times": {"relaxation_and_ground_state": ["The learned potential PET-MAD, first guess at the structure, which DFT may not use (18 atoms): 13 s on 4 vCPUs (Intel Xeon).", "r²SCAN single point, 3 runs (18 atoms): from 17 s (75 k-points) to 25 s (36 k-points, spin-polarised) on 4 vCPUs (Intel Xeon), summing to 64 s.", "r²SCAN relaxation, 2 runs (18 atoms): 4 s (128 k-points, 2 steps) and 15 s (64 k-points, 6 steps) on 16 vCPUs.", "r²SCAN single point with band energies (18 atoms, 72 k-points, bands at 63 k-points): 18 s on 16 vCPUs (Intel Xeon).", "r²SCAN single point with band energies (18 atoms, 72 k-points, bands at 22 k-points): 25 s on 4 vCPUs (Intel Xeon).", "r²SCAN+SOC single point with band energies (18 atoms, 75 k-points, bands at 11 k-points): 15 s on 16 vCPUs (Intel Xeon).", "Together these used 21 vCPU-minutes."]}}